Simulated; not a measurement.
{"formula": "NiNSe", "space_group": "P2_1/c", "property": "orbital make-up of the electronic states", "method": {"name": "r²SCAN+rVV10, with Löwdin's projections of the states", "program": "our DFT code", "known_error": "In our tests on 61 crystals, our DFT code and VASP agreed within 0.05 eV on a centre and 1 point on a share nine times in ten, but another choice of orbitals often changes a share by 10 to 60% of itself, and typically moves a centre by 0.1 eV, or by 0.3 for an early metal's d and 0.7 for a metal's p."}, "notes": ["Our DFT code projects the states on free atoms' orbitals, made orthogonal by Löwdin's method, and our own script averages over energy, so counts and shares are approximate.", "A shell's centre is the mean energy of the middle 80% of its filled states, over all its element's atoms, and its marks are the means around their 10% and 90% points. Its count includes its share of the bonds, so a formally empty shell has one too.", "What a shell has below the lowest energy that is counted, as in the 2s bands of N, O and F, is left out, so its count can be short.", "Energies are from the Fermi level, and states are counted down to −12 eV. A shell may have gaps between its marks, so its centre is a mean and needn't be a level. Weight in a distant band can pull a mark far out, and the centre too.", "Densities of states are of both spins, and are converged to about 5%, except beside narrow peaks and in dips. Those at the Fermi level are averaged over about 0.1 eV, so beside a steep edge they take in its tail.", "The rest of the states lies in shells that aren't named, such as most elements' outer s, or in no orbital, as between the atoms. Most metals' empty p shells aren't projected on, so their neighbours' counts and shares take in part of that weight.", "These states are calculated without spin–orbit coupling, which would split Se 4p."], "structure": {"cell": {"a": 10.085, "b": 3.227, "c": 6.411, "beta": 95.3}, "sites": [["Ni", "4e", 0.072, 0.2499, 0.3856], ["N", "4e", 0.4581, 0.057, 0.4474], ["Se", "4e", 0.1618, 0.7501, 0.1488]], "relaxed_in": "r²SCAN+rVV10", "starting_structure": "a calculated one from the Alexandria database"}, "values": {"filled_shells": {"Ni 3d": {"electrons_per_atom": 8.8, "centre_eV": -2.42, "lower_mark_eV": -4.5, "upper_mark_eV": -1.2}, "N 2p": {"electrons_per_atom": 3.0, "centre_eV": -7.7, "lower_mark_eV": -9.6, "upper_mark_eV": -6.3}, "Se 4p": {"electrons_per_atom": 4.4, "centre_eV": -4.59, "lower_mark_eV": -6.8, "upper_mark_eV": -1.3}}, "states_at_the_fermi_level_per_eV_per_atom": 0.41, "mean_states_per_eV_per_atom_in_ranges_from_the_fermi_level": {"−1.5 to 0 eV": 0.42, "−0.3 to 0 eV": 0.23, "0 to 0.3 eV": 0.98, "0 to 1.5 eV": 0.42}, "shares_at_the_fermi_level_percent": {"Ni 3d": 58, "Se 4p": 38, "N 2p": 1, "the rest": 4}, "states_at_the_fermi_level_per_eV_per_atom_of_its_element": {"Ni 3d": 0.71, "N 2p": 0.011, "Se 4p": 0.46}}, "ground_state": {"method": "r²SCAN+rVV10", "program": "our DFT code", "energy_above_hull_meV_per_atom": 130, "magnetic_order": "none"}, "notes_on_the_results": {"notes": ["Within 1.5 eV of the Fermi level the density of states, per eV and atom and averaged over about 0.1 eV, is highest (0.98) at +0.15 eV. It stays above half of that from +0.03 to +0.38 eV. Within 1.5 eV of the Fermi level it is lowest (0.14) at the upper end of that range."]}, "run_times": {"this_property": ["Our DFT code, r²SCAN+rVV10 single point with density of states (12 atoms, 264 k-points, 1,540-point k-mesh for the density of states): 37 s on 16 vCPUs (AMD EPYC)."]}}